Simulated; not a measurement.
{"formula": "MnRh4Al5", "space_group": "P4/mmm", "property": "orbital make-up of the electronic states", "method": {"name": "r²SCAN, with Löwdin's projections of the states", "program": "our DFT code", "known_error": "In our tests on 61 crystals, our DFT code and VASP agreed within 0.05 eV on a centre and 1 point on a share nine times in ten, but another choice of orbitals often changes a share by 10 to 60% of itself, and typically moves a centre by 0.1 eV, or by 0.3 for an early metal's d and 0.7 for a metal's p."}, "notes": ["Our DFT code projects the states on free atoms' orbitals, made orthogonal by Löwdin's method, and our own script averages over energy, so counts and shares are approximate.", "A shell's centre is the mean energy of the middle 80% of its filled states, over all its element's atoms, and its marks are the means around their 10% and 90% points. Its count includes its share of the bonds, so a formally empty shell has one too.", "Energies are from the Fermi level, and states are counted down to −12 eV, or −17 for Al 3p. A shell may have gaps between its marks, so its centre is a mean and needn't be a level. Weight in a distant band can pull a mark far out, and the centre too.", "Densities of states are of both spins, and are converged to about 5%, except beside narrow peaks and in dips. Those at the Fermi level are averaged over about 0.1 eV, so beside a steep edge they take in its tail.", "The rest of the states lies in shells that aren't named, such as most elements' outer s, or in no orbital, as between the atoms. Most metals' empty p shells aren't projected on, so their neighbours' counts and shares take in part of that weight.", "The remaining notes are on the crystal's structure and ground state.", "r²SCAN can give a metal moments that are too large, or that the real one lacks, and can choose the wrong order."], "caution": "The crystal's structure or ground state is in some doubt; see the notes after the results.", "values": {"filled_shells": {"Mn 3d": {"electrons_per_atom": 5.9, "centre_eV": -2.38, "lower_mark_eV": -4.3, "upper_mark_eV": -0.7}, "Rh 4d": {"electrons_per_atom": 8.5, "centre_eV": -3.44, "lower_mark_eV": -5.9, "upper_mark_eV": -1.7}, "Al 3p": {"electrons_per_atom": 2.1, "centre_eV": -4.51, "lower_mark_eV": -8.0, "upper_mark_eV": -1.4}}, "states_at_the_fermi_level_per_eV_per_atom": 0.24, "mean_states_per_eV_per_atom_in_ranges_from_the_fermi_level": {"−1.5 to 0 eV": 0.32, "−0.3 to 0 eV": 0.24, "0 to 0.3 eV": 0.24, "0 to 1.5 eV": 0.42}, "shares_at_the_fermi_level_percent": {"Rh 4d": 43, "Al 3p": 25, "Mn 3d": 22, "the rest": 10}, "states_at_the_fermi_level_per_eV_per_atom_of_its_element": {"Mn 3d": 0.52, "Rh 4d": 0.25, "Al 3p": 0.12}}, "structure": {"cell": {"a": 2.948, "c": 15.338}, "sites": [["Mn", "1a", 0, 0, 0], ["Rh", "2g", 0, 0, 0.2055], ["Rh", "2g", 0, 0, 0.4022], ["Al", "1d", 0.5, 0.5, 0.5], ["Al", "2h", 0.5, 0.5, 0.1056], ["Al", "2h", 0.5, 0.5, 0.3027]], "relaxed_in": "r²SCAN", "starting_structure": "a calculated one from the Alexandria database"}, "ground_state": {"method": "r²SCAN", "program": "our DFT code", "energy_above_hull_meV_per_atom": 14, "magnetic_order": "ferromagnetic", "kind_of_order_is_decided_in_this_method": false}, "notes_on_the_results": {"notes": ["Within 1.5 eV of the Fermi level the density of states, per eV and atom and averaged over about 0.1 eV, is highest (0.61) at +0.70 eV. Within 1.5 eV of the Fermi level it is lowest (0.22) at −0.15 eV.", "The remaining notes are on the crystal's structure and ground state.", "The magnetic order is undecided, since the lowest states are too close to rank with confidence."]}, "run_times": {"this_property": ["Our DFT code, r²SCAN single point with density of states (10 atoms, 432 k-points, 2,420-point k-mesh for the density of states, spin-polarised): 32 s on 16 vCPUs (AMD EPYC)."]}}